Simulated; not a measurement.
{"formula": "GaO(OH)", "space_group": "Pmn2_1", "property": "band gap under pressure", "method": {"name": "r²SCAN, from cells of slightly less and more volume with the shape and atoms relaxed, at 0 K", "program": "dft", "known_error": "In our tests of r²SCAN on nine mostly stiff crystals without moments, the gap's dE/d ln V was on average 1.0 eV from the measured one and its dE/dP 7 meV per GPa, though a soft crystal's error per GPa can be many times that."}, "notes": ["The remaining notes are on the crystal's structure and ground state.", "A real form can lie above another if it is made at high pressure or temperature. DFT can also misrank two forms, as r²SCAN puts rutile above anatase, and hcp Co above bcc.", "The gap in r²SCAN is typically 20 to 30% too narrow, by our tests."], "structure": {"cell": {"a": 2.958, "b": 4.346, "c": 4.905}, "sites": [["Ga", "2a", 0, 0.2216, 0], ["O", "2a", 0, 0.0068, 0.3473], ["O", "2a", 0, 0.4983, 0.642], ["H", "2a", 0, 0.3117, 0.5184]], "relaxed_in": "r²SCAN", "starting_structure": "a calculated one from the Materials Project"}, "values": {"gap_slope_with_pressure_meV_per_GPa": 67.6, "gap_slope_with_log_volume_eV": -10.1, "least_direct_gap_slope_with_log_volume_eV": -9.16, "hydrostatic_bulk_modulus_GPa": 150}, "ground_state": {"method": "r²SCAN", "program": "dft", "energy_above_hull_meV_per_atom": 14, "band_gap_eV": 4.09, "magnetic_order": "none"}, "notes_on_the_results": {"notes": ["With 2% less and more volume (steps of 0.02 in ln V), and the shape and atoms relaxed, the pressure changes by +3.24 and −2.75 GPa, which is a bulk modulus of 150 GPa. Each 1% of volume changes a by 0.19%, b by 0.43% and c by 0.38%.", "The r²SCAN gap changes by +205 meV when squeezed and by −200 meV when stretched, so dE/d ln V is −10.13 eV and dE/dP is 67.6 meV per GPa.", "The least direct gap changes by +192 meV when squeezed and by −174 meV when stretched, so its dE/d ln V is −9.16 eV and its dE/dP is 61.2 meV per GPa.", "The remaining notes are on the crystal's structure and ground state.", "The crystal lies 14 meV per atom above another structure of this formula, a measured one (COD 2106422) in space group Pnma."]}, "run_times": {"this_property": ["r²SCAN relaxation in a fixed cell, 8 runs (8 atoms, 600 k-points): from 5 s (1 step) to 11 s (5 steps) on 16 vCPUs (AMD EPYC), summing to 67 s.", "r²SCAN single point with band energies, 3 runs (8 atoms, 144 k-points, bands at 88 k-points): 7 to 8 s each on 4 vCPUs (AMD EPYC), summing to 22 s.", "Together these used 19 vCPU-minutes."]}}